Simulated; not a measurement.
{"formula": "ThOTe", "space_group": "P4/nmm", "property": "relaxed structure and ground state", "method": {"name": "MS2", "program": "VASP 6.6.1", "in_general": "The crystal is relaxed with density functional theory in VASP, a plane-wave PAW code, using MS2, a meta-GGA functional, with spin. DFT starts from a learned potential's guess (PET-MAD or PET-OMat) where that lies near the starting structure, and from the starting structure too where the guess goes far. A few collinear magnetic orders are tried wherever a moment survives, and the relaxation keeps the starting symmetry unless such an order lowers it. All this is at 0 K, for perfectly ordered crystals, without zero-point energy, spin–orbit coupling, a Hubbard U or long-range dispersion forces. VASP gives the energies, forces and stresses, and our own optimiser moves the atoms and the cell, with the stress corrected for the finite cutoff. In our tests, runs on one structure settled in states up to 0.17 eV per atom apart, and volumes were up to 8% too small.", "caveats": ["Spin–orbit coupling, which is left out, may narrow or close this gap. In our tests on 257 tellurides, pooled over methods from PBE and r²SCAN to hybrids and G₀W₀, it took 0.2 eV off the gap in the median, and up to 0.6."]}, "notes": ["Thorium has no stable isotope, so this crystal is radioactive."], "structure": {"origin_choice": 2, "cell": {"a": 4.114, "c": 7.495}, "sites": [["Th", "2c", 0.25, 0.25, 0.1702], ["O", "2a", 0.75, 0.25, 0], ["Te", "2c", 0.25, 0.25, 0.6312]], "relaxed_in": "MS2", "starting_structure": "a measured one from the Crystallography Open Database", "before_relaxation": {"space_group": "P4/nmm", "origin_choice": 2, "cell": {"a": 4.128, "c": 7.558}, "sites": [["Th", "2c", 0.25, 0.25, 0.1708], ["O", "2a", 0.75, 0.25, 0], ["Te", "2c", 0.25, 0.25, 0.6348]]}}, "values": {"volume_Å3_per_atom": 21.14, "density_g_per_cm3": 9.84, "formation_energy_eV_per_atom": -2.68, "band_gap_eV": 0.16, "least_direct_gap_eV": 0.16, "magnetic_order": "none"}, "measured": ["Measured at an unlisted temperature: a = 4.128 Å and c = 7.558 Å (Beck and Dausch, Zeitschrift für anorganische und allgemeine Chemie 571, 162, 1989; COD 1539644). The relaxed volume is 1.5% smaller. In the measured cell, the relaxed fractional coordinates put every atom within 0.03 Å of its measured place."], "notes_on_the_results": {"notes": ["Relaxed ThOTe: space group P4/nmm, 6 atoms in the primitive cell, 21.14 Å³ per atom, 9.84 g/cm³", "Neighbours: Th has 4 O at 2.42 Å and 5 Te (4 at 3.27 and 1 at 3.46 Å) [1 more Te at 4.04 Å]. O has 4 Th at 2.42 Å. Te has 5 Th (4 at 3.27 and 1 at 3.46 Å). The shortest Th–Th distance is 3.87 Å.", "DFT ends in this structure both from the starting structure and from a learned potential's guess.", "Formation energy: −2.680 eV per atom, from fcc Th (space group Fm-3m), O₂ molecules and trigonal Te (space group P3_121).", "Magnetism: no moments survive from a start with parallel spins.", "Band gap (MS2): 0.16 eV, direct, at Γ. Spin–orbit coupling, which is left out, may narrow or close this gap. In our tests on 257 tellurides, pooled over methods from PBE and r²SCAN to hybrids and G₀W₀, it took 0.2 eV off the gap in the median, and up to 0.6."]}, "run_times": {"this_calculation": ["VASP, MS2 single point, 5 runs (6 atoms): from 49 s (150 k-points) to 2.3 min (75 k-points, spin-polarised, light settings) on 4 vCPUs, summing to 7.2 min.", "The learned potential PET-OMat, finite-difference Hessian to precondition DFT's relaxation, 3 runs (6 atoms): 7 to 8 s each on 4 vCPUs (Intel Xeon), summing to 23 s.", "VASP, MS2 relaxation, 3 runs (6 atoms): from 2.2 min (72 k-points, 3 steps) to 5.2 min (64 k-points, 9 steps) on 4 vCPUs (AMD EPYC), summing to 11 min.", "VASP, MS2 single point with band energies (6 atoms, 150 k-points, bands at 111 k-points): 3.9 min on 4 vCPUs (AMD EPYC).", "Together these used 88 vCPU-minutes."]}}